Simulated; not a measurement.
{"formula": "NaNdTiO4", "space_group": "P4/nmm", "property": "point defect", "of": {"defect": "N on O's site", "site": ["O", "4f", 0.75, 0.25, 0.2645]}, "method": {"name": "r²SCAN supercell at one k-point, searched from several starting structures in PBEsol, corrected for its size, and set against HSE06's band edges", "program": "VASP 6.6.1, with our DFT code for the band edges and the permittivity, and pydefect 0.10.1 for the correction", "known_error": "Twenty-four acceptors' levels were 0.26 eV from measured ones on average, and mostly too deep; formation energies were 0.5 eV off for Schottky and Frenkel pairs, nearly all in halides, and a like calculation of neutral oxygen vacancies was 0.8 eV off."}, "notes": ["Only the nearest neighbours are listed, so longer bonds may be left out.", "The remaining notes are on the crystal's structure and ground state.", "Nd is calculated as trivalent, with its 4f electrons held in the core, so their moment and levels are left out. Its PAW file is pslibrary's, regenerated with an added f projector that was set by agreement with VASP.", "The gap in r²SCAN is usually too narrow, but the 4f levels that are left out, above all Pr's and Tb's, can really lie inside a wide gap, and make the real one narrower still."], "caution": "Some of these results are doubtful; see the notes after them.", "values": {"stable_charges": null, "transition_levels": null, "formation_energy_with_fermi_level_at_valence_band_top_eV": null, "formation_energy_with_fermi_level_in_mid_gap_eV": null}, "structure": {"origin_choice": 2, "cell": {"a": 3.722, "c": 13.024}, "sites": [["Na", "2c", 0.25, 0.25, 0.0825], ["Nd", "2c", 0.25, 0.25, 0.3912], ["Ti", "2c", 0.25, 0.25, 0.773], ["O", "2c", 0.25, 0.25, 0.5704], ["O", "2c", 0.25, 0.25, 0.9071], ["O", "4f", 0.75, 0.25, 0.2645]], "relaxed_in": "r²SCAN", "starting_structure": "a calculated one from the Materials Project"}, "ground_state": {"method": "r²SCAN", "program": "our DFT code", "energy_above_hull_meV_per_atom": 0, "magnetic_order_without_4f_moments": "none"}, "notes_on_the_results": {"notes": ["Charges from +3 to −1 were calculated, in a supercell of 112 atoms whose images lie 10.5 Å apart. There, at one mean-value k-point, away from Γ, VASP relaxed 19 defect structures with PBEsol, and then, with r²SCAN, the best at each charge that the defect held. A relaxation stops, often at its first step in the second functional, once it is predicted to gain under 4 meV more in the first or 8 meV in the second, and that gain is counted. One that runs out of steps may have up to 50 meV left. The size correction (after Kumagai and Oba) uses a static permittivity of 11 to 29 by axis. Of three sites it is on the one that is lowest at a charge of −1, by 0.36 and 0.47 eV in PBEsol. Its other charges were started only there, and on another site its levels may differ.", "The band edges are HSE06's, by our DFT code, 4.3 eV apart. Aligned by the mean electrostatic potential, HSE06's valence-band top lies 0.73 eV below r²SCAN's, and its conduction-band bottom 0.53 eV above r²SCAN's, whose gap is 3.03 eV with the supercell's settings. The 4f electrons of Nd are held in the core, so any band edge, level or trapping that they would bring is left out. Unless it is said below, a deep level stays put while those edges move, so its depth changes by that edge's shift.", "The defect's levels aren't settled, since the perfect crystal itself gains by the distortion that the defect sets off.", "What follows is what came out all the same, and none of it is settled. Started from the distortion around one of the defect's states, the perfect supercell falls by 0.11 eV in PBEsol, and each state's energy may hold a gain of that kind. As the Fermi level rises through the gap, the defect's charge goes from +3 to 0, then −1. (+3/0) lies 1.32 eV above the valence-band top and 2.97 eV below the conduction-band bottom. It takes more than one electron at once, but there the charge +2 lies 0.05 eV higher and +1 lies 0.04 eV higher, so near that a negative U isn't shown. (0/−1) lies 1.89 eV above the valence-band top and 2.40 eV below the conduction-band bottom.", "At a charge of −1, it has 2 Ti at 1.88 Å and 2 Nd at 2.48 Å, where O had 2 Ti at 1.92 Å and 2 Nd at 2.49 Å. At a charge of 0, with one unpaired electron and 61% of the atoms' spin on one N, it has 2 Ti at 1.97 Å and 2 Nd at 2.63 Å, where O had 2 Ti at 1.92 Å and 2 Nd at 2.49 Å, and lies 0.3 Å off the site. At a charge of +3, it has 2 O at 1.46 Å and 2 Nd at 2.34 Å, where O had 2 Ti at 1.92 Å and 2 Nd at 2.49 Å (of which 2 Ti are now 2.25 to 2.71 Å away), and lies 1.3 Å off the site, and one O atom has moved 0.8 Å towards the defect's site.", "At a charge of +1 it can rearrange, but the best such structure that was found misses being stable by 0.04 eV where it comes nearest: it has 1 O at 1.52 Å, 1 Ti at 1.97 Å and 2 Nd at 2.41 Å, where O had 2 Ti at 1.92 Å and 2 Nd at 2.49 Å (of which 1 Ti is now 2.15 Å away), and lies 0.6 Å off the site, and one O atom has moved 0.8 Å towards the defect's site.", "Formation energy, not settled: 1.87 eV with the Fermi level in mid-gap (−1.82 eV at the valence-band top and −0.27 eV at the conduction-band bottom), under the conditions of growth that favour the defect most, with chemical potentials, counted from the elements at 0 K, of −1.03 eV for N and −4.05 eV for O, in equilibrium with N₂ gas at 1000 K and 1 bar, solid Na₂TiO₃ from Alexandria, solid TiN from the Materials Project and solid Nd₂O₃ from the Materials Project. Where the energy is below zero, the defect would form until it had moved the Fermi level.", "At a charge of 0 the defect can capture an electron from the conduction-band bottom, which frees 2.40 eV. Its luminescence isn't settled, since its levels aren't, so these numbers are only for information. The atoms then move, by 5.4 amu^½ Å in mass-weighted distance, and give 1.05 eV to phonons, so the emission peaks at 1.35 eV. Of that relaxation, 0.33 eV is the correction for the cell's size, mostly for the ions' polarisation beyond it. The motion and its forces are only those within the cell. By the forces that set off that motion, the phonons' mean energy is 65 meV, and so the Huang–Rhys factor is 16. That makes the band 0.61 eV wide at half its height in the cold, and 0.66 eV at 300 K. The two states' parabolas cross 0.44 eV up, which is the classical barrier to capture without light. Any error in HSE06's gap passes into these energies."]}, "run_times": {"this_property": ["Our DFT code, r²SCAN single point (14 atoms, 50 k-points): 7 s on 4 vCPUs (AMD EPYC).", "Our DFT code, HSE06 single point with band energies (14 atoms, 36 k-points, bands at 1 k-point): 48 s on 16 vCPUs (AMD EPYC).", "Our DFT code, r²SCAN single point with band energies (14 atoms, 128 k-points, bands at 4 k-points): 8 s on 4 vCPUs (AMD EPYC).", "Our DFT code, r²SCAN DFPT Γ-point phonons, permittivity and Born charges with their ground state (14 atoms, 50 k-points, 144-point k-mesh for the field's response in a reduced basis, 288-point k-mesh for the sum of the electric susceptibility): 3.0 min on 16 vCPUs (AMD EPYC).", "pydefect, finite-size charge corrections, 23 runs: 2 to 4 s each on 4 vCPUs, summing to 61 s.", "Its runs, timed or not, include those on the perfect crystal, and any on an element, but not those behind its hull of competing phases."]}}